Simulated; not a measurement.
{"fragment": "AlH2Cl", "formula": "AlH2Cl", "face": "γ-TiAl(110)", "about": "Part of a network of reactions for the thermal atomic layer deposition of TiAl on itself. The slab was cut from the crystal at rev-vdW-DF2's lattice (a = 2.808, c = 4.064 Å), and is 8.4 Å thick, with its lowest 57% of atoms held and Al outermost. Its indices are those of the usual four-atom cell, whose a is √2 times that one. In rev-vdW-DF2 it had the lowest surface energy, by only 1 to 3%, of 8 endings of 5 low-index faces that aren't polar, each in its smallest cell, at chemical potentials midway between those of the film's equilibria with its two neighbouring solids. In rev-vdW-DF2's tests of this slab with Cl, CO and an adatom, a finer k-mesh than the energies' moved an energy of adsorption by up to 0.02 eV (1.3%), a wider cell (where the site was the same) by 0.02 eV (1.4%), and more held layers by 0.09 eV (6.0%), where the percentages are of those energies' mean size. The film is taken to be this form of the crystal, though it may grow in another, or be amorphous. The clean slab has no moment in rev-vdW-DF2, but r²SCAN+rVV10 has a magnetic state that is 5 meV an atom lower, which isn't used.", "method": "Plane-wave PAW DFT. rev-vdW-DF2 made the structures and vibrations, from starts that learned potentials proposed, and r²SCAN+rVV10, optB88-vdW and RPBE are single points on those structures. optB88-vdW is close kin to rev-vdW-DF2, so their agreement shows little, and RPBE has no dispersion, so it binds large fragments too weakly. A star marks what is adsorbed. Each fragment is alone in its cell on a clean face, where a film that grows is crowded and rough. Energies are electronic, with no zero-point energy unless they say so. The slab is Al48Ti36, with its lowest 48 atoms held, in a cell of 1.37 nm² by 25 Å, with a dipole correction. Its k-mesh is 2×2 shifted for structures and 3×3 for energies, which are extrapolated from a Gaussian smearing of 0.2 eV. Each energy had a search for lower electronic states. rev-vdW-DF2's also tested for a magnet, and the other methods have spin only where it found one. Free molecules and solids were relaxed in rev-vdW-DF2 too, in cells and meshes of their own, and each method has one cutoff for them and the slab. Atoms count as bonded within 1.22 times the sum of their covalent radii plus 0.1 Å, and hollows of different stacking aren't told apart. Wavenumbers are with the slab held still, so by the reduced mass the stretch of a bond to one of its atoms is too low, by up to about half where that atom is much the lighter.", "search": "The learned potential PET-MAD relaxed 40 starts, which were made by docking it at random sites. It then tried 16 changes to the lowest. Another learned potential relaxed 96 more starts. DFT relaxed 6 of the proposed structures.", "known_errors": ["Against 9 binding energies of H, O and small molecules on Ru, Rh and Ir, derived from measurements, the mean absolute error was 0.33 eV (29% of the mean size) in rev-vdW-DF2, 0.49 (43%) in r²SCAN+rVV10, 0.33 (29%) in optB88-vdW and 0.29 (25%) in RPBE. In rev-vdW-DF2, all of them were too strong. RPBE's error is mostly that of NH₃ and two alkanes, which it binds too weakly or not at all. In rev-vdW-DF2, 7 differences between them of over 0.2 eV (0.61 on average) were 25% off, and 100% had the right sign. So rev-vdW-DF2 missed our pass mark (0.2 eV and 25%, with differences under 50% off and 85% right in sign). Trends between faces are barely tested. No measured case had a halogen, a precursor or a large ligand, or was on Mo or a compound.", "In all 26 whole reactions that were checked against tabulated enthalpies (of metal halides, carbonyls and RuO₄), all four methods put the way from the gaseous precursor to the film too far uphill, by a mean 1.6 to 1.9 eV a molecule (47% to 57% of the mean size). Their spread doesn't show this error, and how it's shared among the steps is unknown.", "A random 75 early fragments were searched again, about three times as hard and from another seed. In rev-vdW-DF2 that found a state over 0.1 eV lower (3% of a mean formation energy) in 6 of them, by at most 0.8 eV. The larger ones among them had had about 50 to 65 starts on PET-MAD, where later ones have 112."], "first_starts_that_became_something_else_on_PET-MAD": {"AlHCl* + H*": 12, "AlCl* + 2 H*": 6, "AlH* + Cl* + H*": 1}, "adsorption_energy_eV": {"reaction": "AlH2Cl(g) → AlH2Cl*", "rev-vdW-DF2": -2.11, "r²SCAN+rVV10": -2.36, "optB88-vdW": -2.04, "RPBE": -1.58, "range": "0.78 eV, 39% of their mean size (0.32 eV without RPBE)", "signs": "agree"}, "formation_energy_eV": {"reaction": "Al(solid) + HCl(g) + 0.5 H2(g) → AlH2Cl*", "rev-vdW-DF2": -2.29, "r²SCAN+rVV10": -2.46, "optB88-vdW": -2.43, "RPBE": -1.78, "range": "0.68 eV, 30% of their mean size (0.17 eV without RPBE)", "signs": "agree"}, "desorption": {"about": "Whole, by detailed balance with an ideal gas, assuming that every collision sticks with no barrier, on 15 sites a nm². It may react sooner. The adsorbate's atoms vibrate harmonically on a rigid slab, with imaginary modes and those under 50 cm⁻¹ raised to that, which understates the entropy of what is loosely bound.", "°C": [200, 300, 400], "rev-vdW-DF2_zero_point_change_on_adsorbing_eV": 0.07, "free_energy_of_adsorption_at_10_Pa_eV": {"rev-vdW-DF2": [-0.82, -0.56, -0.31], "r²SCAN+rVV10": [-1.07, -0.81, -0.56], "optB88-vdW": [-0.74, -0.49, -0.23], "RPBE": [-0.28, -0.02, 0.23]}, "log10_rate_constant_per_s": {"rev-vdW-DF2": [-4.7, -1.0, 1.6], "r²SCAN+rVV10": [-7.4, -3.2, -0.3], "optB88-vdW": [-3.9, -0.3, 2.2], "RPBE": [1.0, 3.8, 5.7], "range": [8.4, 7.0, 6.0], "range_without_RPBE": [3.5, 2.9, 2.5]}}, "in_rev-vdW-DF2": {"bonded": "Al to 4 Al and 1 Ti; H to 1 Al and 2 Ti; H to 1 Al", "bonds_to_the_slab_Å": {"Al1–Ti(s)": [2.64], "Al1–Al(s)": [2.77, 2.78, 2.99, 3.04], "H3–Ti(s)": [1.83, 1.86], "H3–Al(s)": [1.84], "H4–Al(s)": [1.77]}, "own_bonds_Å": {"Al1–Cl2": 2.14, "Al1–H4": 1.81}, "bader_charge_e": -1.36, "bader_charges_e": {"Al1": 1.09, "Cl2": -0.81, "H3": -0.82, "H4": -0.82}, "work_function_eV": {"clean": 4.29, "with_it": 4.66}, "d_band_centre_of_the_bonded_atoms_when_clean_eV": 1.13, "largest_move_of_a_slab_atom_Å": 0.38, "wavenumbers_cm-1": "40 55 126 166 208 499 582 687 1040 1216 1330 1344", "poses_and_their_eV_above_it_on_the_structures_mesh": [["Al to 4 Al and 1 Ti; H to 1 Al and 2 Ti; H to 1 Al", 0.0], ["Al to 2 Al and 2 Ti; H to 1 Al and 1 Ti; H to 1 Al", 0.14], ["Al to 4 Al and 1 Ti; H to 1 Al (×2)", 0.19], ["Al to 4 Al and 1 Ti; H to 1 Al (×2)", 0.21]], "structure_Å": "Al1 0.00 0.00 1.35; Cl2 0.54 -0.79 3.26; H3 -0.32 1.45 -0.19; H4 -1.26 1.22 1.82; Ti(s) 0.12 0.05 -1.29; Al(s) -1.96 -1.40 -0.04; Al(s) 2.30 -1.34 -0.03; Al(s) -2.10 1.46 0.28; Al(s) 2.32 1.43 0.01; Ti(s) 0.12 2.84 -1.35"}, "notes_on_the_results": {"doubts": ["It is 0.14 eV higher in rev-vdW-DF2 in the lowest pose found with no bond past the usual limit."]}, "run_times": ["a search for a fragment's poses with the learned potential PET-MAD (88 atoms): 189 s on 16 vCPUs (AMD EPYC).", "relaxations with a learned potential, and not DFT (88 atoms): 14 s on one shared H100.", "rev-vdW-DF2 relaxation of a slab, 7 runs (84 to 88 atoms): 24 to 321 s each on 16 vCPUs (AMD EPYC, Intel Xeon).", "rev-vdW-DF2 single point on a slab, with a search for lower electronic states, 3 runs (84 to 88 atoms): 22 to 543 s each on 16 vCPUs (AMD EPYC, Intel Xeon).", "r²SCAN+rVV10 single point on a slab, with a search for lower electronic states, 2 runs (84 to 88 atoms): 85 to 325 s each on 16 vCPUs (AMD EPYC, Intel Xeon).", "optB88-vdW single point on a slab, with a search for lower electronic states, 2 runs (84 to 88 atoms): 35 to 56 s each on 16 vCPUs (AMD EPYC).", "RPBE single point on a slab, with a search for lower electronic states, 2 runs (84 to 88 atoms): 26 to 61 s each on 16 vCPUs (AMD EPYC, Intel Xeon).", "rev-vdW-DF2 force constants of an adsorbate by finite differences in the DFT code (88 atoms): 307 s on 16 vCPUs (AMD EPYC)."]}